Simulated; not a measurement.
{"material": "amorphous Ga₀.₉Y₀.₁O₀.₉₁N₀.₃₉ on monolayer WSe₂", "family": "amorphous insulators on monolayer channels", "design": {"channel": "WSe2", "host": "Ga", "guest": "Y", "share": 0.1, "nitrogen": 0.3}, "what": "one periodic stack of amorphous Ga₀.₉Y₀.₁O₀.₉₁N₀.₃₉ and monolayer WSe₂, with two interfaces", "formula": "Ga58W12Y6H8N26O61Se24", "method": "A stack is periodic, with one perfect trigonal prismatic sheet of 12 formula units between the two faces of a film of the insulator. The film was melted and quenched alone by the learned potential PET-MAD, with every mass set to 25 u, and four hydrogens on each face, which extra anions balance (two H₂O in an oxide). Restraints kept it within 21 Å, the anions apart, and each hydrogen on an anion near its face. That potential, with D3's dispersion, laid the sheet on the film and set the stack's height. Then r²SCAN+rVV10 relaxed its atoms for up to about eight steps at Γ, and r²SCAN at one other k-point lined up the sheet and the film's middle by the potentials at their atoms. The insulator's edges are medians over 6 cells of the glass alone, which PET-MAD quenched and r²SCAN relaxed. They are from PBE0 with 1/ε∞ of exact exchange, in one snapshot of PET-MAD's zero-point and 300 K vibrations. The sheet is cut from the 2H crystal, as r²SCAN+rVV10 relaxes that. Its edges are the free sheet's in HSE06, each moved as spin–orbit coupling moves r²SCAN's. The code is our DFT code, but for the crystal, the spin–orbit shifts and the glass's ε∞, which are VASP's.", "check_against_measurements": {"summary": "This method failed its check, against 20 barriers for holes by photoemission on MoS₂ and WS₂ of one or more layers. A change of insulator was 1.31 eV off (root mean square), where 0.5 was allowed and predicting no change gives 1.28. The values were 1.0 eV off, and the worst, one each of TiO₂ and ZnO, 2.5 eV. Three changes of channel on silica were 0.95 eV off, against 0.57. Six conduction edges by internal photoemission were from 0.4 eV too low to 1.4 eV too high. These figures are from before hydrogen was tethered to the anions in the melt. The channel's gap, which the barrier for electrons subtracts, is unchecked, as are the density, the permittivity and the bonds.", "properties": {}}, "caveats": ["The barriers rest on the dipoles of the film's faces, which the potential and the assumed amount of hydrogen set, and the standard errors leave that out. The potential feels no long-range field, and nothing keeps a film unpolarised. So a stack's barriers are for the film's middle, between faces whose own can differ by 2 eV. An insulator that is grown on a sheet may meet it quite differently, and its screening of the sheet's gap isn't included.", "A stack has a gap if r²SCAN gives it over 0.3 eV at its one k-point. The others are averaged in, and the mean is unsound if they are the majority.", "By our own rule, a cell is partly crystallised if its cations' strongest Bragg peak is over half a perfect crystal's. Glassy ones have 0.15 to 0.4 of it, and some lie between.", "The hybrid's gaps of these glasses can miss those of real films by about 2 eV either way. Silica's is 9.9 eV against a measured 8.9 (Afanas'ev and Stesmans, 2000).", "The quick quench leaves defects in some films, such as molecules of water, or silicon with under four anions."], "this_stack": {"electron_barrier_ev": -0.144, "hole_barrier_ev": 1.908, "r2scan_gap_at_one_k_point_ev": 2.121}, "mean_of_all_stacks": {"electron_barrier_ev": -0.266, "hole_barrier_ev": 2.03, "percent_with_a_gap": 93.75}, "partly_crystallised": false, "strongest_bragg_peak_of_the_cations": 0.201, "closest_pair_across_without_hydrogen": {"atoms": "Se–O", "angstrom": 3.01}, "hydrogens_on_no_anion": 0, "oxygens_with_two_or_more_hydrogens": 0, "quench_ps": 15.3, "structure_from_learned_potential": {"lattice_angstrom": [[11.424, 0.0, 0.0], [-5.712, 9.894, 0.0], [0.0, 0.0, 26.737]], "sites_fractional": [["W", 0.1427, 0.6416, 0.062], ["Se", 0.811, 0.3096, 0.9989], ["Se", 0.8098, 0.31, 0.1236], ["W", 0.3101, 0.9758, 0.0612], ["Se", 0.9768, 0.6427, 0.9994], ["Se", 0.9761, 0.6428, 0.1233], ["W", 0.1429, 0.1421, 0.0609], ["Se", 0.8103, 0.81, 0.9986], ["Se", 0.8091, 0.8087, 0.1233], ["W", 0.3098, 0.4757, 0.0611], ["Se", 0.9763, 0.1426, 0.9988], ["Se", 0.9769, 0.1419, 0.1236], ["W", 0.477, 0.8092, 0.0616], ["Se", 0.1428, 0.4752, 0.9997], ["Se", 0.1434, 0.4751, 0.1238], ["W", 0.4744, 0.3072, 0.06], ["Se", 0.1431, 0.9747, 0.9988], ["Se", 0.1435, 0.976, 0.1233], ["W", 0.6427, 0.6443, 0.0605], ["Se", 0.3089, 0.3091, 0.9983], ["Se", 0.3098, 0.3084, 0.1229], ["W", 0.81, 0.9761, 0.0612], ["Se", 0.4757, 0.6432, 0.9986], ["Se", 0.4765, 0.6423, 0.1234], ["W", 0.6442, 0.1431, 0.0613], ["Se", 0.3094, 0.8075, 0.0002], ["Se", 0.31, 0.8096, 0.1238], ["W", 0.8102, 0.4759, 0.0609], ["Se", 0.4775, 0.1408, 0.9987], ["Se", 0.4765, 0.1431, 0.123], ["W", 0.9759, 0.8092, 0.0613], ["Se", 0.6433, 0.4765, 0.9988], ["Se", 0.639, 0.4744, 0.1209], ["W", 0.9764, 0.3085, 0.0616], ["Se", 0.6431, 0.9756, 0.9991], ["Se", 0.6438, 0.9766, 0.1237], ["O", 0.9339, 0.2886, 0.6195], ["O", 0.2905, 0.7792, 0.6305], ["O", 0.8018, 0.7484, 0.8424], ["Ga", 0.0271, 0.6557, 0.3973], ["O", 0.9382, 0.725, 0.7678], ["O", 0.9955, 0.9149, 0.6844], ["O", 0.8027, 0.7379, 0.4141], ["O", 0.0989, 0.8332, 0.8526], ["N", 0.1053, 0.3036, 0.5309], ["Ga", 0.1677, 0.4795, 0.4045], ["Ga", 0.2413, 0.077, 0.7558], ["N", 0.5575, 0.6229, 0.7686], ["Ga", 0.6979, 0.4491, 0.3695], ["O", 0.6624, 0.2687, 0.365], ["Ga", 0.6621, 0.7355, 0.5332], ["Ga", 0.2014, 0.3654, 0.2999], ["Ga", 0.0167, 0.076, 0.2973], ["O", 0.564, 0.7896, 0.8693], ["O", 0.1027, 0.8455, 0.5817], ["O", 0.2523, 0.5288, 0.2685], ["N", 0.7689, 0.5673, 0.3141], ["O", 0.6931, 0.0276, 0.395], ["Ga", 0.6747, 0.9441, 0.3333], ["O", 0.2952, 0.9805, 0.4792], ["Ga", 0.8921, 0.3617, 0.7797], ["O", 0.2906, 0.9924, 0.2942], ["N", 0.9131, 0.217, 0.8111], ["Y", 0.2358, 0.0278, 0.4022], ["O", 0.1824, 0.5337, 0.7071], ["N", 0.3598, 0.0441, 0.7975], ["Ga", 0.178, 0.6192, 0.3034], ["Y", 0.7295, 0.5477, 0.7963], ["O", 0.8828, 0.3439, 0.7089], ["Ga", 0.8985, 0.4024, 0.5759], ["Y", 0.8451, 0.7992, 0.3348], ["O", 0.7206, 0.5066, 0.5045], ["Ga", 0.3419, 0.889, 0.7619], ["Y", 0.4491, 0.9974, 0.6455], ["N", 0.3391, 0.2518, 0.7218], ["O", 0.0155, 0.2465, 0.2998], ["Ga", 0.5316, 0.3109, 0.721], ["N", 0.209, 0.5642, 0.4701], ["O", 0.5676, 0.1847, 0.693], ["N", 0.6015, 0.7497, 0.3453], ["O", 0.6685, 0.0636, 0.6365], ["Ga", 0.059, 0.5734, 0.4958], ["O", 0.0285, 0.2967, 0.4193], ["N", 0.4489, 0.1041, 0.5727], ["N", 0.2946, 0.7362, 0.8058], ["Ga", 0.8203, 0.514, 0.6661], ["N", 0.5337, 0.2835, 0.2686], ["O", 0.469, 0.6588, 0.6669], ["N", 0.5963, 0.0377, 0.2943], ["Ga", 0.3777, 0.3764, 0.3954], ["O", 0.0683, 0.6739, 0.2676], ["Ga", 0.2113, 0.5471, 0.7797], ["O", 0.6704, 0.8895, 0.5566], ["Ga", 0.6157, 0.6723, 0.4075], ["Ga", 0.4545, 0.8535, 0.854], ["Ga", 0.0377, 0.7871, 0.7109], ["Ga", 0.5878, 0.1123, 0.4101], ["Ga", 0.8408, 0.6683, 0.4709], ["Ga", 0.2914, 0.1134, 0.5597], ["O", 0.1934, 0.1842, 0.44], ["N", 0.8794, 0.061, 0.472], ["O", 0.8464, 0.7958, 0.5179], ["Ga", 0.0436, 0.955, 0.6189], ["O", 0.7755, 0.5354, 0.2196], ["O", 0.3711, 0.4496, 0.4583], ["Ga", 0.0415, 0.2182, 0.5937], ["O", 0.8398, 0.3498, 0.2755], ["Y", 0.5767, 0.3893, 0.5677], ["O", 0.3457, 0.1529, 0.8861], ["O", 0.6614, 0.4386, 0.8737], ["O", 0.2245, 0.9153, 0.716], ["Ga", 0.8995, 0.9816, 0.7235], ["Ga", 0.4745, 0.0666, 0.5079], ["O", 0.3592, 0.221, 0.3648], ["Ga", 0.2495, 0.3004, 0.4949], ["Ga", 0.0441, 0.3496, 0.6834], ["O", 0.04, 0.525, 0.7991], ["O", 0.1721, 0.3351, 0.6401], ["Ga", 0.5995, 0.7662, 0.7195], ["O", 0.5669, 0.4887, 0.3936], ["O", 0.7375, 0.3503, 0.7977], ["O", 0.1094, 0.5997, 0.9021], ["O", 0.6297, 0.6067, 0.5798], ["Ga", 0.6533, 0.7603, 0.82], ["Ga", 0.4148, 0.9421, 0.3196], ["O", 0.3578, 0.7624, 0.3095], ["O", 0.004, 0.9106, 0.2727], ["Ga", 0.4662, 0.5644, 0.61], ["Ga", 0.7423, 0.0523, 0.8047], ["Ga", 0.1102, 0.6997, 0.6127], ["Ga", 0.3609, 0.1928, 0.2955], ["Ga", 0.6618, 0.2353, 0.295], ["Ga", 0.9304, 0.9832, 0.5243], ["N", 0.7402, 0.9121, 0.7704], ["N", 0.2989, 0.4634, 0.3585], ["O", 0.4493, 0.3982, 0.6296], ["O", 0.3714, 0.2818, 0.5321], ["Ga", 0.9552, 0.2581, 0.4847], ["Ga", 0.6216, 0.4723, 0.2665], ["Ga", 0.3257, 0.6865, 0.6783], ["O", 0.5832, 0.228, 0.4626], ["N", 0.8913, 0.3748, 0.503], ["N", 0.377, 0.5864, 0.5565], ["Ga", 0.4028, 0.4336, 0.772], ["O", 0.5941, 0.042, 0.8323], ["N", 0.0599, 0.0345, 0.7815], ["N", 0.029, 0.7126, 0.4693], ["Ga", 0.4284, 0.629, 0.3171], ["O", 0.5026, 0.5452, 0.2648], ["Ga", 0.2889, 0.2733, 0.6586], ["Ga", 0.7381, 0.2392, 0.6597], ["O", 0.8353, 0.5115, 0.4175], ["Ga", 0.8846, 0.5273, 0.2741], ["O", 0.826, 0.9693, 0.3007], ["O", 0.2149, 0.1117, 0.6214], ["Ga", 0.0766, 0.2158, 0.7831], ["N", 0.9914, 0.6522, 0.6653], ["O", 0.1151, 0.0248, 0.5226], ["N", 0.0735, 0.5594, 0.5676], ["O", 0.5163, 0.3611, 0.7895], ["Y", 0.5522, 0.2267, 0.8403], ["Ga", 0.972, 0.86, 0.8154], ["O", 0.5592, 0.9971, 0.4729], ["O", 0.3594, 0.9004, 0.8956], ["O", 0.6902, 0.4783, 0.7118], ["N", 0.09, 0.5578, 0.364], ["O", 0.2093, 0.2105, 0.2792], ["N", 0.5825, 0.7404, 0.4679], ["Ga", 0.0156, 0.1271, 0.417], ["Ga", 0.1271, 0.6816, 0.8429], ["O", 0.744, 0.8753, 0.6756], ["Ga", 0.1949, 0.4947, 0.55], ["N", 0.2285, 0.3933, 0.7905], ["O", 0.0311, 0.0315, 0.3658], ["Ga", 0.1284, 0.8693, 0.5106], ["O", 0.9983, 0.1797, 0.7161], ["N", 0.9352, 0.0285, 0.5941], ["O", 0.4162, 0.003, 0.383], ["Ga", 0.2768, 0.9768, 0.8614], ["Ga", 0.6813, 0.9423, 0.4608], ["O", 0.4423, 0.849, 0.7148], ["Ga", 0.1137, 0.8481, 0.2914], ["Ga", 0.395, 0.6184, 0.4863], ["O", 0.0689, 0.8138, 0.3613], ["Ga", 0.7499, 0.3817, 0.4701], ["Ga", 0.7478, 0.962, 0.6167], ["N", 0.7514, 0.381, 0.6149], ["H", 0.5959, 0.0101, 0.258], ["H", 0.9469, 0.2732, 0.2932], ["H", 0.4451, 0.52, 0.2356], ["H", 0.7622, 0.4778, 0.1911], ["H", 0.928, 0.2448, 0.8479], ["H", 0.329, 0.1666, 0.9204], ["H", 0.1769, 0.6675, 0.9238], ["H", 0.6552, 0.4811, 0.9038]]}, "structure_after_r2scan": {"lattice_angstrom": [[11.424, 0.0, 0.0], [-5.712, 9.894, 0.0], [0.0, 0.0, 26.737]], "sites_fractional": [["W", 0.0998, 0.579, 0.0641], ["Se", 0.7653, 0.246, 0.002], ["Se", 0.7658, 0.2466, 0.1271], ["W", 0.2656, 0.9129, 0.0647], ["Se", 0.932, 0.5794, 0.0017], ["Se", 0.9353, 0.5805, 0.1259], ["W", 0.0983, 0.0789, 0.0646], ["Se", 0.7655, 0.7465, 0.0015], ["Se", 0.7656, 0.7463, 0.1269], ["W", 0.2652, 0.4129, 0.0645], ["Se", 0.9318, 0.0793, 0.002], ["Se", 0.932, 0.0794, 0.127], ["W", 0.4327, 0.7466, 0.0647], ["Se", 0.099, 0.4125, 0.0016], ["Se", 0.0989, 0.4127, 0.1272], ["W", 0.4305, 0.2441, 0.0644], ["Se", 0.0992, 0.9128, 0.0018], ["Se", 0.0984, 0.9124, 0.1271], ["W", 0.5988, 0.5805, 0.0642], ["Se", 0.2644, 0.2457, 0.0021], ["Se", 0.2648, 0.2456, 0.1271], ["W", 0.7652, 0.9126, 0.0644], ["Se", 0.4318, 0.58, 0.0019], ["Se", 0.4322, 0.5794, 0.1271], ["W", 0.5987, 0.0794, 0.0647], ["Se", 0.2671, 0.7473, 0.0026], ["Se", 0.2655, 0.7459, 0.1272], ["W", 0.7658, 0.413, 0.0643], ["Se", 0.4323, 0.0785, 0.0021], ["Se", 0.4318, 0.0791, 0.1274], ["W", 0.932, 0.7462, 0.0643], ["Se", 0.5979, 0.4122, 0.0021], ["Se", 0.5957, 0.4112, 0.1255], ["W", 0.9326, 0.2465, 0.0645], ["Se", 0.5987, 0.9131, 0.0019], ["Se", 0.5993, 0.9131, 0.1273], ["O", 0.9472, 0.3033, 0.6178], ["O", 0.3022, 0.7937, 0.6299], ["O", 0.8134, 0.7626, 0.8413], ["Ga", 0.0372, 0.6714, 0.3965], ["O", 0.951, 0.7388, 0.7673], ["O", 0.0075, 0.9298, 0.6841], ["O", 0.8145, 0.7527, 0.4137], ["O", 0.112, 0.8486, 0.8521], ["N", 0.1177, 0.3181, 0.5299], ["Ga", 0.1791, 0.4961, 0.4034], ["Ga", 0.2535, 0.0911, 0.7559], ["N", 0.5704, 0.6367, 0.7679], ["Ga", 0.7075, 0.464, 0.3685], ["O", 0.6704, 0.2831, 0.3635], ["Ga", 0.6729, 0.7516, 0.5327], ["Ga", 0.2081, 0.3807, 0.298], ["Ga", 0.0252, 0.0903, 0.2968], ["O", 0.5734, 0.8003, 0.8688], ["O", 0.115, 0.8612, 0.5806], ["O", 0.2434, 0.5337, 0.2641], ["N", 0.7757, 0.5833, 0.3135], ["O", 0.7051, 0.0453, 0.394], ["Ga", 0.686, 0.9614, 0.3326], ["O", 0.307, 0.9944, 0.4776], ["Ga", 0.9034, 0.3753, 0.7785], ["O", 0.2996, 0.0055, 0.2931], ["N", 0.9241, 0.2308, 0.8105], ["Y", 0.2466, 0.0417, 0.4012], ["O", 0.194, 0.5474, 0.7058], ["N", 0.3721, 0.0578, 0.7976], ["Ga", 0.1828, 0.6297, 0.3007], ["Y", 0.7422, 0.5612, 0.796], ["O", 0.8947, 0.3558, 0.7078], ["Ga", 0.91, 0.4169, 0.5754], ["Y", 0.8553, 0.8145, 0.3342], ["O", 0.7325, 0.5217, 0.5038], ["Ga", 0.353, 0.9024, 0.762], ["Y", 0.4616, 0.0113, 0.6451], ["N", 0.3516, 0.266, 0.7214], ["O", 0.0227, 0.2595, 0.3024], ["Ga", 0.5435, 0.3237, 0.7214], ["N", 0.2204, 0.5794, 0.4694], ["O", 0.5791, 0.1981, 0.6928], ["N", 0.6131, 0.768, 0.3464], ["O", 0.681, 0.078, 0.6362], ["Ga", 0.0695, 0.5874, 0.495], ["O", 0.0416, 0.3137, 0.4188], ["N", 0.4584, 0.1163, 0.5721], ["N", 0.3048, 0.7484, 0.8056], ["Ga", 0.83, 0.5294, 0.665], ["N", 0.5403, 0.2998, 0.2679], ["O", 0.4813, 0.6736, 0.6664], ["N", 0.6058, 0.0527, 0.2926], ["Ga", 0.3865, 0.3911, 0.3939], ["O", 0.073, 0.6878, 0.2664], ["Ga", 0.2227, 0.5609, 0.7789], ["O", 0.6808, 0.9043, 0.5567], ["Ga", 0.6279, 0.6874, 0.4076], ["Ga", 0.463, 0.8637, 0.8547], ["Ga", 0.0496, 0.8017, 0.7103], ["Ga", 0.5975, 0.1274, 0.4088], ["Ga", 0.8528, 0.6842, 0.4709], ["Ga", 0.3027, 0.1284, 0.559], ["O", 0.2058, 0.2011, 0.4382], ["N", 0.8907, 0.0772, 0.4713], ["O", 0.8568, 0.8112, 0.5172], ["Ga", 0.0542, 0.9685, 0.6186], ["O", 0.7711, 0.5498, 0.2182], ["O", 0.381, 0.4656, 0.4568], ["Ga", 0.0547, 0.2325, 0.5928], ["O", 0.8448, 0.3673, 0.2725], ["Y", 0.5893, 0.4052, 0.5671], ["O", 0.3616, 0.1654, 0.8869], ["O", 0.6787, 0.4537, 0.8732], ["O", 0.2362, 0.9297, 0.7159], ["Ga", 0.9122, 0.9964, 0.7237], ["Ga", 0.4857, 0.0813, 0.5071], ["O", 0.3682, 0.2354, 0.3634], ["Ga", 0.2617, 0.3153, 0.4937], ["Ga", 0.0564, 0.3634, 0.6823], ["O", 0.051, 0.5392, 0.7962], ["O", 0.185, 0.3495, 0.6392], ["Ga", 0.6129, 0.7798, 0.719], ["O", 0.5761, 0.5039, 0.3924], ["O", 0.7466, 0.3607, 0.7955], ["O", 0.0954, 0.5977, 0.8986], ["O", 0.6411, 0.6219, 0.5789], ["Ga", 0.6652, 0.7749, 0.8194], ["Ga", 0.4241, 0.9542, 0.3177], ["O", 0.366, 0.7726, 0.3077], ["O", 0.0136, 0.9255, 0.2724], ["Ga", 0.4778, 0.579, 0.6095], ["Ga", 0.7522, 0.0662, 0.8043], ["Ga", 0.1221, 0.715, 0.6118], ["Ga", 0.3673, 0.2055, 0.2942], ["Ga", 0.6686, 0.2506, 0.2933], ["Ga", 0.9427, 0.9988, 0.5233], ["N", 0.7516, 0.9272, 0.7696], ["N", 0.3094, 0.4802, 0.3564], ["O", 0.4608, 0.4125, 0.6287], ["O", 0.3836, 0.2964, 0.5309], ["Ga", 0.9677, 0.2743, 0.4841], ["Ga", 0.6248, 0.4892, 0.2669], ["Ga", 0.3381, 0.7016, 0.6779], ["O", 0.595, 0.2431, 0.4617], ["N", 0.9033, 0.3913, 0.5021], ["N", 0.3883, 0.6024, 0.5561], ["Ga", 0.4153, 0.4478, 0.7713], ["O", 0.6044, 0.0536, 0.833], ["N", 0.0713, 0.0487, 0.781], ["N", 0.04, 0.7274, 0.4685], ["Ga", 0.4404, 0.6481, 0.3192], ["O", 0.5055, 0.562, 0.2656], ["Ga", 0.301, 0.2871, 0.6583], ["Ga", 0.7495, 0.2533, 0.6598], ["O", 0.8453, 0.525, 0.416], ["Ga", 0.8881, 0.5441, 0.2713], ["O", 0.835, 0.9837, 0.2996], ["O", 0.2249, 0.1269, 0.6202], ["Ga", 0.0878, 0.2299, 0.7824], ["N", 0.0011, 0.6678, 0.6638], ["O", 0.1262, 0.0395, 0.5199], ["N", 0.0854, 0.5741, 0.5669], ["O", 0.5279, 0.3747, 0.7897], ["Y", 0.5657, 0.2408, 0.8402], ["Ga", 0.9848, 0.8742, 0.8151], ["O", 0.5689, 0.0109, 0.4717], ["O", 0.3668, 0.9073, 0.8968], ["O", 0.7012, 0.4917, 0.7114], ["N", 0.1035, 0.5767, 0.3634], ["O", 0.2161, 0.2245, 0.2787], ["N", 0.594, 0.7567, 0.4674], ["Ga", 0.027, 0.1437, 0.416], ["Ga", 0.1353, 0.6938, 0.8417], ["O", 0.7565, 0.8893, 0.675], ["Ga", 0.2059, 0.5082, 0.5496], ["N", 0.2407, 0.4074, 0.7898], ["O", 0.0398, 0.045, 0.3653], ["Ga", 0.141, 0.8845, 0.5096], ["O", 0.0113, 0.1942, 0.7151], ["N", 0.9471, 0.0426, 0.5931], ["O", 0.4267, 0.017, 0.3811], ["Ga", 0.2907, 0.9893, 0.8618], ["Ga", 0.6928, 0.9588, 0.4598], ["O", 0.4531, 0.8633, 0.7145], ["Ga", 0.1225, 0.862, 0.2904], ["Ga", 0.4064, 0.6347, 0.4857], ["O", 0.0785, 0.8289, 0.3604], ["Ga", 0.7617, 0.3974, 0.4689], ["Ga", 0.761, 0.977, 0.6164], ["N", 0.7624, 0.3945, 0.6143], ["H", 0.6073, 0.0256, 0.2562], ["H", 0.9551, 0.2845, 0.2928], ["H", 0.4531, 0.5456, 0.2352], ["H", 0.7503, 0.4823, 0.1927], ["H", 0.9396, 0.2609, 0.8471], ["H", 0.339, 0.1827, 0.9198], ["H", 0.1441, 0.6601, 0.9253], ["H", 0.6713, 0.4987, 0.9023]]}, "definitions": "The barrier for holes is the channel's valence edge less the insulator's, and that for electrons is the insulator's conduction edge less the channel's. By our own rule, the glass's valence edge passes over one filled level for every 20 anions, which in oxides usually puts it 0.2 to 0.7 eV under the highest, and with nitrogen can put it further. Its conduction edge passes over up to as many empty levels that are spread over fewer than ten atoms.", "run_times": ["r²SCAN and HSE06 on the channel in our DFT code, 2 runs (3 to 12 atoms): 24 to 45 s each on 16 vCPUs (AMD EPYC, Intel Xeon).", "melt, quench and vibrations of the glass with PET-MAD, 6 runs (122 atoms): 3,070 to 3,179 s each on 4 vCPUs (AMD EPYC).", "r²SCAN relaxation of the glass in our DFT code, 6 runs (122 atoms): 393 to 597 s each on 16 vCPUs (AMD EPYC).", "levels of the glass in our DFT code, once with HSE06 and twice with dielectric-dependent PBE0, 6 runs (122 atoms): 424 to 635 s each on 16 vCPUs (AMD EPYC).", "melt and quench of the film with PET-MAD, 16 runs (159 atoms): 1,515 to 3,329 s each on 4 vCPUs (AMD EPYC, Intel Xeon).", "relaxation of the sheet on the film with PET-MAD and D3, 16 runs (195 atoms): 482 to 819 s each on 4 vCPUs (AMD EPYC, Intel Xeon).", "r²SCAN+rVV10 relaxation of the stack in our DFT code, 16 runs (195 atoms): 88 to 171 s each on 16 vCPUs (AMD EPYC, Intel Xeon)."]}